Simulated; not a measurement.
{"formula": "ThAsSe", "space_group": "P4/nmm", "property": "Bader charges", "method": {"name": "r²SCAN, with Bader's analysis of the density", "program": "our DFT code", "known_error": "In our tests on over 100 crystals, our DFT code's and VASP's mean charges of an element differed by 0.01 e in the median, and by about 0.3 e at most, in perchlorates, where our DFT code's match a calculation with all the electrons."}, "notes": ["A Bader charge is not an oxidation state: in a salt it's usually smaller, and in an alloy it also counts how the atoms share the space.", "Our own script averages the atoms' charges, and gives any maximum of the density on a bond between two like atoms of a non-metal or metalloid to those atoms.", "Electrons between the atoms, as in an electride, count as an atom's unless the density has a maximum there.", "The values leave out spin–orbit coupling."], "values": {"mean_charges_e": {"Th": 2.04, "As": -0.81, "Se": -1.23}, "mean_basin_volumes_Å3": {"Th": 21.4, "As": 23.2, "Se": 28.7}}, "structure": {"origin_choice": 2, "cell": {"a": 4.147, "c": 8.523}, "sites": [["Th", "2c", 0.25, 0.25, 0.2623], ["As", "2a", 0.75, 0.25, 0], ["Se", "2c", 0.25, 0.25, 0.6309]], "relaxed_in": "r²SCAN", "starting_structure": "a calculated one from the Materials Project"}, "ground_state": {"method": "r²SCAN", "program": "our DFT code", "energy_above_hull_meV_per_atom": 13, "magnetic_order": "none"}, "notes_on_the_results": {"notes": ["The remaining notes are on the crystal's structure and ground state.", "An estimate puts this formula's other structure higher. It rests on a stored DFT result in our DFT code's r²SCAN+rVV10, shifted by a fit to the scale of our DFT code's r²SCAN. Only the shift depends on a structure that a learned potential relaxed."]}, "run_times": {"this_property": ["Our DFT code, r²SCAN single point with Bader charges (6 atoms, 576 k-points): 19 s on 4 vCPUs (AMD EPYC)."]}}